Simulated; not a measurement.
{"formula": "RbMo3Se3", "space_group": "P6_3/m", "property": "plasma frequency and Fermi velocity", "method": {"name": "r²SCAN", "program": "The DFT code and BoltzTraP2 26.3.1", "known_error": "In our tests on 28 metals, its plasma frequencies missed the measured ones by 13% in the median and were mostly too high, most of all in the magnets Fe and FeSn, at 1.7 and 2.6 times the measured."}, "caution": "Some of these results are doubtful; see the notes after them.", "values": {"plasma_frequency_eV": null, "rms_fermi_velocity_1e5_m_per_s": null, "resistivity_times_mean_free_path_1e-16_ohm_m2": null}, "structure": {"cell": {"a": 9.424, "c": 4.493}, "sites": [["Rb", "2c", "1/3", "2/3", 0.25], ["Mo", "6h", 0.0277, 0.1734, 0.25], ["Se", "6h", 0.3471, 0.2907, 0.25]], "relaxed_in": "r²SCAN", "starting_structure": "a calculated one from the Materials Project"}, "ground_state": {"method": "r²SCAN", "program": "dft", "energy_above_hull_meV_per_atom": 0, "magnetic_order": "none"}, "notes_on_the_results": {"notes": ["The sums over the Fermi surface are at 300 K, without spin–orbit coupling. The plasma frequency is Drude's, unscreened. All electrons are taken to have one mean free path λ, which isn't calculated. Correlations that make electrons heavier are left out. The figures below failed a check, so they are only a guide, and aren't given as values.", "The plasma frequency is 0.02 eV in the ab plane and 1.68 along c, with a root mean square of 0.97. The root-mean-square velocity is 5.32 × 10⁵ m/s. On their own k-mesh, these sums have 0.031 states per eV and atom at the Fermi level.", "The resistivity times λ is 42000 × 10⁻¹⁶ Ω m² in the ab plane and 116 along c, with a harmonic mean of 346. A product of over 999 isn't given as a value, since it is only rough, and the k-mesh's noise can make it far too low.", "With under 0.02 states per eV and atom at the Fermi level the sums are unsure, since the k-meshes may miss or misjudge such small pockets of carriers. The valence and conduction bands overlap by next to nothing, if at all, so the number of carriers depends strongly on the temperature.", "These figures aren't settled: between the two densest k-meshes that were used, the lowest, the middle and the highest plasma frequency differ by 0.00, 0.00 and 0.40 eV, and their root mean square by 24%.", "A plasma frequency under 0.2 eV may be mostly the k-mesh's noise.", "These figures fail our check of the slopes at some points, where the interpolated ones are about 39% too shallow.", "The remaining notes are on the crystal's structure and ground state.", "The ground state's bands, in r²SCAN, touch or overlap only slightly, and that functional can close a real gap."]}, "run_times": {"this_property": ["r²SCAN single point with band energies, 23 runs (14 atoms, 112 k-points): from 10 s (bands at 30 k-points) to 1.9 min (bands at 1,407 k-points) on 16 vCPUs (AMD EPYC), summing to 23 min.", "BoltzTraP2, band interpolation and Boltzmann transport, 5 runs (14 atoms, 3 bands): from 2 s (30 irreducible k-points) to 12 s (1,428 irreducible k-points) on 4 vCPUs (AMD EPYC), summing to 21 s.", "BoltzTraP2, band interpolation and Boltzmann transport, 2 runs (14 atoms, 3 bands): 70 s (3,900 irreducible k-points) and 11 min (11,256 irreducible k-points) on 32 vCPUs (AMD EPYC).", "Together these used 13 vCPU-hours."]}}